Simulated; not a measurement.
{"formula": "HgCdTeSe", "space_group": "R3m", "property": "surface energy and work function", "of": {"face": "(1 1 -2 0)", "termination": "HgCdTeSe, with HgCdTeSe at 2.24 Å beneath it as cut"}, "method": {"name": "r²SCAN+rVV10 on a slab", "program": "dft", "known_error": "In our r²SCAN tests, work functions were 0.2 eV too low on average and up to 0.7 (37 faces of 16 crystals), and five elements' mean surface energies within 21% of measurement; compounds' are untested."}, "notes": ["The surface stress is rough: in our test on one face of a metal, it went from 0.8 to 1.9 N/m with the mesh and the thickness.", "The cut breaks 3.5 Cd–Se (2.69 Å) and 3.5 Hg–Te (2.79 Å) bonds per nm², for the two new faces together.", "The slab is bare and stoichiometric. A learned potential (PET-OMat) chose its cut and starting positions, from which r²SCAN+rVV10 relaxed it. A reconstruction may have been missed, and no other thickness was tried.", "The values leave out spin–orbit coupling."], "caution": "Some of these results are doubtful; see the notes after them.", "values": {"surface_energy_J_per_m2": 0.32, "work_function_eV": null, "tensile_surface_stress_averaged_over_directions_N_per_m": 0.4, "outer_atoms_move_out_from_slab_middle_A": {"Cd": -0.73, "Hg": -0.45, "Te": 0.44, "Se": -0.04}}, "structure": {"cell": {"a": 4.474, "c": 21.856}, "sites": [["Hg", "3a", 0, 0, 0], ["Cd", "3a", 0, 0, 0.4892], ["Te", "3a", 0, 0, 0.6189], ["Se", "3a", 0, 0, 0.122]], "relaxed_in": "r²SCAN+rVV10", "starting_structure": "a calculated one from the Alexandria database", "slab": {"atoms": 28, "thickness_A": 15.7, "surface_cell": {"a": 7.73, "b": 7.75, "gamma": 109.5}}}, "ground_state": {"method": "r²SCAN+rVV10", "program": "dft", "energy_above_hull_meV_per_atom": 41, "magnetic_order": "none"}, "notes_on_the_results": {"notes": ["The crystal has next to no gap, but the slab has one of 0.85 eV, and its Fermi level is taken at the middle of that. So its levels are unreliable, and aren't given as values.", "The atoms of so soft a crystal can stay where the learned potential left them, with forces under the limit, so the outer atoms' moves are unsure.", "The remaining notes are on the crystal's structure and ground state.", "The ground state's bands, in r²SCAN+rVV10, touch or overlap only slightly, and that functional can close a real gap."]}, "run_times": {"this_property": ["The learned potential PET-OMat, first guess at the structure, which DFT may not use (4 atoms): 8 s on 4 vCPUs (Intel Xeon).", "The learned potential PET-OMat, screening and relaxations of candidate slabs, 3 runs (at most 112 atoms): from 29 s (1 face) to 3.5 min (12 faces) on 16 vCPUs (AMD EPYC), summing to 4.6 min.", "r²SCAN+rVV10 relaxation in a fixed cell, 5 runs (cell with vacuum): from 21 s (8 atoms, 81 k-points, 8 steps) to 2.1 min (32 atoms, 25 k-points, 6 steps) on 16 vCPUs (AMD EPYC), summing to 6.7 min.", "r²SCAN+rVV10 single point, 6 runs: from 44 s (16 atoms, 91 k-points, cell with vacuum) to 1.8 min (32 atoms, 49 k-points, cell with vacuum) on 16 vCPUs (AMD EPYC), summing to 7.0 min.", "r²SCAN+rVV10 single point, 4 runs: from 26 s (8 atoms, 169 k-points, cell with vacuum) to 2.1 min (4 atoms, 1,547 k-points) on 4 vCPUs (AMD EPYC), summing to 5.7 min.", "r²SCAN+rVV10 single point with band energies (28 atoms, 49 k-points, bands at 20 k-points, cell with vacuum): 2.0 min on 16 vCPUs (AMD EPYC).", "Together these used 5.8 vCPU-hours.", "These runs were for 5 cuts of its faces together."]}}